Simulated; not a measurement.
{"formula": "SrRu4B4", "space_group": "P4_2/n", "property": "optical response and colour of a metal", "method": {"name": "r²SCAN", "program": "dft", "known_error": "In our tests on 21 metals, its reflectance near 633 nm missed the measured one by 4 percentage points in the median, but by 19 to 28 in copper, TiN and AuAl₂, and in an earlier test by 38 in VN."}, "notes": ["The spectrum is that of independent particles, without local fields or spin–orbit coupling. The free electrons' damping isn't calculated, but taken as 0.1 eV. The transitions between bands are smeared by 0.1 eV, and their lifetimes, which would smooth peaks and dips, are left out.", "A reflectance is a flat surface's at normal incidence, and the colour is that of its mirror reflection in daylight. They and ε are means over polarisations. The film is free-standing and has that mean ε, and the sunlight is AM1.5G. The sphere is far smaller than the wavelength, and a value for a range is a mean over photon energy.", "The lowest plasmon is taken as the first energy at which ε₁ rises through zero with an ε₂ under 2, or under 5 if that zero is sharp. The strongest peak of energy loss can lie far higher. Over 8 eV ε₁ often grazes zero, so the plasmon can be many eV wide, and another zero could have counted. Its energy hasn't been tested against measurement."], "values": {"unscreened_plasma_energy_of_free_electrons_eV": 2.28, "least_unscreened_plasma_energy_over_polarisations_eV": 2.11, "polarisation_of_plasmon_and_onset": "along c", "lowest_plasmon_eV": 18.92, "interband_onset_eV": null, "reflectance_percent": {"450 nm": 48, "550 nm": 49, "633 nm": 48, "650 nm": 48}, "permittivity_at_633_nm": {"ε1": 8.4, "ε2": 19}, "interband_ε2": {"0.5 eV": 42, "0.75 eV": 27, "1 eV": 26, "1.25 eV": 25, "1.5 eV": 25, "2 eV": 20, "3 eV": 19, "5 eV": 9.2}, "colour_CIELAB": {"L*": 75, "a*": 0, "b*": 0, "C*": 0}, "sunlight_absorbed_by_an_opaque_piece_percent": 48, "daylight_through_a_10_nm_film_percent": 23, "width_of_hyperbolic_range_eV": 0.0, "absorption_of_a_small_sphere_in_water_um2_per_um3": {"400 to 700 nm": 11, "700 to 1350 nm": 4.9}, "mean_interband_ε2_from_800_to_2500_nm": 27}, "structure": {"origin_choice": 2, "cell": {"a": 7.541, "c": 4.006}, "sites": [["Sr", "2a", 0.25, 0.25, 0.25], ["Ru", "8g", 0.1061, 0.6415, 0.1398], ["B", "8g", 0.0413, 0.9173, 0.1409]], "relaxed_in": "r²SCAN", "starting_structure": "a calculated one from the Alexandria database"}, "ground_state": {"method": "r²SCAN", "program": "dft", "energy_above_hull_meV_per_atom": 32, "magnetic_order": "none"}, "notes_on_the_results": {"notes": ["The free electrons' plasma energy is 2.28 eV (2.1 across c and 2.6 along c). The plasmon is given for light polarised along c, where the crystal conducts best. That polarisation's ε₁ first rises through zero at 0.65 eV, but with an ε₂ of 33 that is too damped to count as a plasmon. The lowest zero that is sharp, or has little loss, is the plasmon at 18.92 eV.", "For light polarised along c, the ε₂ of the transitions between bands is already over 1 at 0.3 eV, the lowest energy that is looked at, so no onset is given. A clear window, in which it stays under 1 just above the plasmon, is looked for only where the plasmon lies under 5 eV.", "The absorption of a small sphere of it in water has no strong, clear peak between 0.5 and 5 eV, but rises to 55 μm² per μm³ by 5 eV. The sphere's plasmon needs ε₁ near −3.5 and a small ε₂.", "From 6.86 eV to 8 eV, the highest that is looked at, ε₁ is negative for one polarisation and positive for another, and that is the widest of several such stretches. But to count as hyperbolic it has to be larger in size than ε₂ in both, and no such range is 0.05 eV wide. Within that stretch it comes nearest at 7.08 eV, where ε is 0.61 + 4.9i across c and −1.1 + 4.8i along c."]}, "run_times": {"this_property": ["r²SCAN single point with independent-particle optics (18 atoms, 252 k-points, 63-point k-mesh for the optics, 211 bands, k·p interpolation between the k-points): 28 s on 16 vCPUs (AMD EPYC)."]}}